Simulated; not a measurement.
{"series": "Loss of NMe2 from Ge(NMe2)ₙ(NH2)₄₋ₙ as a radical, in the gas", "what_changes": "the number of NMe2 ligands, n", "about": "These values are gathered from the members' own records, and the series may have further members that aren't given here. A pair of members is compared in the methods that have both. The methods disagree on it if two put it in opposite orders, each by more than any stated margin, and it's otherwise too close to tell if one is within that margin. Signs are counted likewise. A percentage is null where the mean size is within the margin. Agreement between methods doesn't show that they're right.", "quantities": [{"quantity": "the reaction's enthalpy at 298 K, in kJ/mol", "methods_and_checks": ["Single points, in Gaussian bases, on PBE0-D3(BJ) structures, with shared vibrational and spin–orbit terms. CCSD(T) is in a triple-zeta basis, with MP2's correction to quadruple zeta. A member may never have been made. The check that follows covers only the members that are marked as within it. On 36 measured main-group bond enthalpies (nearly all to H, halogens or alkyls, and none of them to Ga or In), ωB97M-V is off by a mean of 10 kJ/mol (3.1%), and passes the marks that were set beforehand."], "members": [{"member": "Ge(NH2)2(NMe2)2", "ωB97M-V": 306.4, "PBE0-D3(BJ)": 288.1, "r²SCAN-D4": 266.8, "ωB97M(2)": 318.0, "CCSD(T)": 320.1}, {"member": "Ge(NH2)(NMe2)3", "ωB97M-V": 305.8, "PBE0-D3(BJ)": 285.8, "r²SCAN-D4": 262.2, "ωB97M(2)": 316.0, "CCSD(T)": 318.2}, {"member": "Ge(NMe2)4", "ωB97M-V": 305.3, "PBE0-D3(BJ)": 283.3, "r²SCAN-D4": 257.6, "ωB97M(2)": 313.8, "CCSD(T)": 316.0}], "agreement": {"margin": 4.0, "all methods": {"on_each_member's_sign": {"agree": 3, "disagree": 0}, "on_each_pair's_order": {"agree": 0, "disagree": 0, "too_close_to_tell": 3}}, "PBE0-D3(BJ) against ωB97M-V": {"on_each_member's_sign": {"agree": 3, "disagree": 0}, "on_each_pair's_order": {"agree": 0, "disagree": 0, "too_close_to_tell": 3}, "mean_difference": -20.1, "mean_absolute_difference_as_percent_of_the_mean_size": 6.6, "mean_absolute_difference_in_changes_between_members_as_percent_of_their_mean_size": null}, "r²SCAN-D4 against ωB97M-V": {"on_each_member's_sign": {"agree": 3, "disagree": 0}, "on_each_pair's_order": {"agree": 0, "disagree": 0, "too_close_to_tell": 3}, "mean_difference": -43.6, "mean_absolute_difference_as_percent_of_the_mean_size": 14.3, "mean_absolute_difference_in_changes_between_members_as_percent_of_their_mean_size": null}, "ωB97M(2) against ωB97M-V": {"on_each_member's_sign": {"agree": 3, "disagree": 0}, "on_each_pair's_order": {"agree": 0, "disagree": 0, "too_close_to_tell": 3}, "mean_difference": 10.1, "mean_absolute_difference_as_percent_of_the_mean_size": 3.3, "mean_absolute_difference_in_changes_between_members_as_percent_of_their_mean_size": null}, "CCSD(T) against ωB97M-V": {"on_each_member's_sign": {"agree": 3, "disagree": 0}, "on_each_pair's_order": {"agree": 0, "disagree": 0, "too_close_to_tell": 3}, "mean_difference": 12.3, "mean_absolute_difference_as_percent_of_the_mean_size": 4.0, "mean_absolute_difference_in_changes_between_members_as_percent_of_their_mean_size": null}}}, {"quantity": "the length of the bond that breaks, in Å", "methods_and_checks": ["Relaxed in PBE0-D3(BJ), in the DFT code. On 33 measured gas-phase bond lengths, PBE0-D3(BJ) is off by a mean of 0.009 Å (0.5%), and passes the marks that were set beforehand."], "members": [{"member": "Ge(NH2)2(NMe2)2", "PBE0-D3(BJ)": 1.826}, {"member": "Ge(NH2)(NMe2)3", "PBE0-D3(BJ)": 1.829}, {"member": "Ge(NMe2)4", "PBE0-D3(BJ)": 1.831}]}]}